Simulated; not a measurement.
{"formula": "MgAl2O4", "space_group": "Fd-3m", "property": "an insulator's optical gap, which is its quasiparticle gap less the exciton's binding", "method": {"name": "G₀W₀ with the Bethe–Salpeter equation, starting from the crystal as relaxed in r²SCAN", "program": "dft", "as_run": ["Optical gap by G₀W₀ and the Bethe–Salpeter equation, in the DFT code, from r²SCAN's states on its structure from r²SCAN. Spin–orbit coupling, phonons and the ions' screening are left out."], "by_quantity": ["optical gap: G₀W₀ and the Bethe–Salpeter equation, for the lowest exciton, which may be dark or indirect"], "in_general": "The lowest singlet exciton's binding energy is taken off G₀W₀'s gap from r²SCAN, which copper can make 1 eV too low. Spin–orbit coupling, phonons and the ions' screening are left out. The result missed 45 measured optical gaps above 3 eV by 0.4 eV on average, against HSE06's 0.8. It was 0.3 eV too high in d⁰ and f⁰ oxides under 5 eV, probably partly because our basis is incomplete, and averaged 0.3 too low above 5 eV. The DFT code calculates the quasiparticle levels and solves the equation. Our own scripts extrapolate both in k-points and basis, subtract the binding from the gap, and use the Wannier–Mott formula for an exciton that is too wide.", "caveats": ["No parameter was fitted to measurement, but r²SCAN is G₀W₀'s usual start here because it came nearest to measured gaps in tests, which may have included this crystal."]}, "notes": ["Optical gap by G₀W₀ and the Bethe–Salpeter equation, in the DFT code, from r²SCAN's states on its structure from r²SCAN. Spin–orbit coupling, phonons and the ions' screening are left out."], "structure": {"origin_choice": 2, "cell": {"a": 8.084}, "sites": [["Mg", "8a", 0.125, 0.125, 0.125], ["Al", "16d", 0.5, 0.5, 0.5], ["O", "32e", 0.2636, 0.2636, 0.2636]], "relaxed_in": "r²SCAN", "starting_structure": "a measured one from the Crystallography Open Database"}, "values": {"optical_gap_by_G₀W₀_and_the_Bethe–Salpeter_equation_in_eV": 8.17, "energy_of_the_lowest_direct_exciton_by_G₀W₀_and_the_Bethe–Salpeter_equation_in_eV": 8.17, "excess_of_the_least_direct_gap_over_the_band_gap_by_G₀W₀_before_the_exciton_in_eV": 0, "binding_energy_of_the_exciton_that_the_optical_gap_counts_in_eV": 0.57, "band_gap_by_G₀W₀_before_the_exciton_in_eV": 8.74, "is_found_to_have_a_dark_or_weak_lowest_exciton_with_no_bright_line_within_0.4_eV_(counted_as_no_if_its_brightness_isn't_calculated)": false}, "notes_on_the_results": {"notes": ["Band gap by G₀W₀: 8.74 eV, direct, at Γ. Other k-points, in another valley or along a flat band, lie so near an edge in energy that whether the gap is direct is too close to tell. Taken at face value, the valence band is about as high at a point near k = (0.24, 0.24, 0.05) as at Γ. In r²SCAN the valence-band top is at a point near k = (0.24, 0.24, 0.05), where G₀W₀'s band is too near its own top to tell which is higher. Here k is in the reciprocal axes of the conventional cell.", "On r²SCAN's bands, all moved by one shift, the equation binds the lowest singlet exciton by 0.60 eV below the least direct gap, with an electronic permittivity of 2.68 in the random-phase approximation, after numerical corrections to the 0.64 and 0.57 eV that meshes of 125 and 343 k-points give. On G₀W₀'s own levels, by a run on a coarse mesh, that becomes 0.57 eV.", "The lowest singlet (3 states alike) is bright.", "Optical gap: 8.17 eV, with a numerical error of about 0.07 eV."], "on_the_method": {"uncertainty_of_the_calculation": {"optical gap": "0.07 eV"}}}, "run_times": {"this_calculation": ["G₀W₀@r²SCAN quasiparticle energies with their ground state, 5 runs (14 atoms): from 8 s (4 k-points, 340 bands, 100 eV screening cutoff) to 2.0 min (4 k-points, 1,313 bands, 260 eV screening cutoff) on 4 vCPUs (Intel Xeon), summing to 4.2 min.", "G₀W₀@r²SCAN quasiparticle energies with their ground state (14 atoms, 4 k-points, 2,455 bands, 400 eV screening cutoff): 3.4 min on 16 vCPUs (Intel Xeon).", "r²SCAN single point with band energies, 3 runs (14 atoms): from 2 s (4×4×4 k-mesh, bands at 4 k-points) to 7 s (7×7×7 k-mesh, bands at 10 k-points) on 4 vCPUs (Intel Xeon), summing to 16 s.", "r²SCAN DFPT permittivity and Born charges with their ground state (14 atoms, 5×5×5 k-mesh): 10 s on 16 vCPUs (Intel Xeon).", "BSE@r²SCAN singlet and triplet excitons with their ground state and RPA screening, 5 runs (14 atoms): from 6 s (4×4×4 k-mesh, 17 valence and 1 conduction band, 106 empty bands in the screening, 50 eV screening cutoff) to 70 s (7×7×7 k-mesh, 17 valence and 1 conduction band, 106 empty bands in the screening, 50 eV screening cutoff) on 16 vCPUs (AMD EPYC), summing to 2.0 min.", "BSE@G₀W₀@r²SCAN singlet exciton with its quasiparticle energies and ground state (14 atoms, 5×5×5 k-mesh, 17 valence and 1 conduction band, 300 empty bands in the screening, 100 eV screening cutoff): 1.9 min on 16 vCPUs (AMD EPYC).", "Together these used 2.3 vCPU-hours."]}}